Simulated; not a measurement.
{"formula": "CdSnP2", "space_group": "I-42d", "property": "an insulator's quasiparticle gap, as photoemission measures it", "method": {"name": "G₀W₀, starting from the crystal as relaxed in r²SCAN+rVV10", "program": "dft", "settings": {"start": "PBE"}, "as_run": ["G₀W₀ from PBE, by the DFT code, on the structure that r²SCAN+rVV10 relaxed in the DFT code, with the screening's full dependence on frequency and without spin–orbit coupling or phonons."], "by_quantity": ["band gap, least direct gap: G₀W₀ from PBE"], "in_general": "One step of many-body perturbation theory corrects a starting functional's band edges for screened exchange and correlation. Excitons, phonons and spin–orbit coupling, which usually lower absorption edges, are left out. Started from r²SCAN it averaged 0.1 eV above 24 simple solids' measured gaps, and started from HSE06 0.3, scattering by 0.2. From r²SCAN, shallow filled d levels left gaps too narrow, by 1.4 eV in CuCl and 0.5 in ZnO, probably partly because our basis is incomplete. The DFT code calculates the quasiparticle levels. Our own scripts extrapolate them in plane waves and k-points, interpolate the corrections onto the crystal's denser bands, and for heavy atoms may estimate spin–orbit coupling from its effect in r²SCAN.", "caveats": ["One step of GW depends on its start. From PBE it usually leaves gaps too narrow, most with shallow filled d levels, or where it more than doubles PBE's gap."]}, "notes": ["G₀W₀ from PBE, by the DFT code, on the structure that r²SCAN+rVV10 relaxed in the DFT code, with the screening's full dependence on frequency and without spin–orbit coupling or phonons."], "values": {"band_gap_by_G₀W₀_from_PBE_in_eV": 0.93, "least_direct_gap_by_G₀W₀_from_PBE_in_eV": 0.93, "excess_of_the_least_direct_gap_over_the_band_gap_by_G₀W₀_from_PBE_in_eV": 0}, "structure": {"cell": {"a": 5.911, "c": 11.551}, "sites": [["Cd", "4a", 0, 0, 0], ["Sn", "4b", 0, 0, 0.5], ["P", "8d", 0.2571, 0.25, 0.125]], "relaxed_in": "r²SCAN+rVV10", "starting_structure": "a calculated one from the Materials Project"}, "notes_on_the_results": {"notes": ["Band gap by G₀W₀: 0.93 eV, direct, at Γ.", "In PBE, G₀W₀'s two edge states lie 0.43 eV apart. With bare exact exchange in place of PBE's exchange and correlation they would lie 5.6 eV apart, so screening takes back 4.6 eV. The quasiparticles' weights Z are 0.72 at the top and 0.74 at the bottom.", "Convergence: 75 k-points, with the screening and the empty bands cut off at 100 eV, give an unconverged 0.91 eV. Extrapolating the mesh, from 32 and 75 points, changes that by +0.05 eV. Extrapolating the basis, by runs with harder PAW files and cutoffs of up to 260 eV on a coarser mesh, and by a remainder that is fitted to higher cutoffs in small cells, changes it by −0.03 eV. The numerical error is about ±0.07 eV, mostly from the basis.", "Spin–orbit coupling changes r²SCAN's gap by under 0.02 eV."], "on_the_method": {"caveats": ["The numerical error is about ±0.07 eV, mostly from the basis."], "uncertainty_of_the_calculation": {"band gap": "0.07 eV"}}}, "run_times": {"this_calculation": ["G₀W₀@PBE quasiparticle energies with their ground state, 5 runs (8 atoms): from 33 s (4 k-points, 502 bands, 100 eV screening cutoff) to 13 min (4 k-points, 1,973 bands, 260 eV screening cutoff) on 4 vCPUs (AMD EPYC), summing to 20 min.", "G₀W₀@PBE quasiparticle energies with their ground state (8 atoms, 75 k-points, 502 bands, 100 eV screening cutoff): 6.3 min on 16 vCPUs (Intel Xeon).", "r²SCAN+rVV10 single point with band energies (8 atoms, 147 k-points, bands at 11 k-points): 18 s on 4 vCPUs (AMD EPYC).", "r²SCAN single point, 2 runs (8 atoms): 5 s (75 k-points) and 7 s (200 k-points) on 4 vCPUs (AMD EPYC).", "r²SCAN single point with band energies, 2 runs (8 atoms, 147 k-points): 8 s (bands at 3 k-points) and 15 s (bands at 70 k-points) on 4 vCPUs (AMD EPYC).", "r²SCAN+SOC single point with band energies (8 atoms, 75 k-points, with a search for the band edges over many further k-points): 24 s on 16 vCPUs (AMD EPYC).", "Together these used 3.2 vCPU-hours."]}}